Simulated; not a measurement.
{"formula": "V12CuAl3", "space_group": "Pmmm", "property": "relaxed structure and formation energy", "method": {"name": "r²SCAN", "program": "dft", "known_error": "On magnetic metals in our tests, it missed measured formation enthalpies by 0.08 eV per atom and volumes by 2% on average. Its competing phases and elements may have used any of our builds. Put on one zero, their energies agreed within 0.13 meV per atom in nine of ten, but about one magnetic run in fifty ended in another state."}, "notes": ["A learned potential took the relaxation's first steps, and DFT finished it. No distortion of lower symmetry was looked for, except any that an order of spins or orbitals brings, so the crystal may be unstable against one.", "The hull is built from a list of measured and predicted phases of these elements, in the same method. Most of those were relaxed by a learned potential and then loosely by DFT, which in a few left the potential's cell as it was.", "In our tests the cohesive energies of 22 transition metals missed by 0.4 eV per atom on average, and a compound carries its elements' errors in proportion.", "The states at the Fermi level are averaged over about 0.1 eV.", "A label such as V1 counts that element's sites, in the structure's order.", "The formation energy is relative to bcc V, fcc Cu and fcc Al.", "Our list of phases has no other structure of this formula, so none was compared.", "r²SCAN can give a metal moments that are too large, or that the real one lacks, and can choose the wrong order."], "caution": "Some of these results are doubtful; see the notes after them.", "values": {"formation_energy_eV_per_atom": -0.125, "energy_above_hull_meV_per_atom": 84, "cohesive_energy_eV_per_atom": 4.55, "band_gap_eV": 0.0, "states_at_fermi_level_per_eV_per_atom": 1.14, "unenhanced_sommerfeld_coefficient_mJ_per_K2_per_mol_of_atoms": 2.68, "density_g_per_cm3": 5.75, "volume_Å3_per_atom": 13.64, "magnetic_order": "antiferromagnetic", "kind_of_order_is_decided_in_this_method": true, "net_moment_μB_per_formula_unit": 0.0, "dimensions_of_bonding": 3, "is_polar": false, "nearest_neighbours_Å": {"V–V": 2.27, "V–Cu": 2.64, "V–Al": 2.65}, "neighbours": {"V1 and V3": "10 V (2 at 2.27 to 2.42 and 8 at 2.90 to 2.94 Å), 2 Cu at 2.65 to 2.66 Å and 2 Al at 2.68 to 2.70 Å", "V2 and V4": "10 V (2 at 2.37 to 2.50 and 8 at 2.92 to 2.96 Å) and 4 Al at 2.65 to 2.70 Å", "V5": "10 V (2 at 2.38 to 2.40 and 8 at 2.90 to 2.96 Å), 1 Cu at 2.64 Å and 3 Al (2 at 2.67 and 1 at 2.70 Å)", "Cu": "12 V (4 at 2.64, 4 at 2.65 and 4 at 2.66 Å) [icosahedron]", "Al1 and Al2": "12 V at 2.65 to 2.70 Å [icosahedron]"}, "lowest_mixture_of_other_formulas": [{"formula": "V3Al", "space_group": "Fm-3m", "share_of_atoms": 0.75, "formation_energy_eV_per_atom": -0.278, "structure_is_from": "our own calculations"}, {"formula": "V3Cu2", "space_group": "I4/mmm", "share_of_atoms": 0.156, "formation_energy_eV_per_atom": -0.001, "structure_is_from": "OQMD"}, {"formula": "V", "share_of_atoms": 0.094}], "energy_above_that_mixture_meV_per_atom": 84}, "structure": {"cell": {"a": 4.773, "b": 4.781, "c": 9.566}, "sites": [["V", "2m", 0, 0.2535, 0], ["V", "2n", 0, 0.2479, 0.5], ["V", "2s", 0.5, 0, 0.1188], ["V", "2s", 0.5, 0, 0.3692], ["V", "4x", 0.251, 0.5, 0.2467], ["Cu", "1f", 0.5, 0.5, 0], ["Al", "1h", 0.5, 0.5, 0.5], ["Al", "2q", 0, 0, 0.2498]], "relaxed_in": "r²SCAN", "before_relaxation": {"source": "a calculated one from the Alexandria database", "space_group": "Pmmm", "cell": {"a": 4.76, "b": 4.783, "c": 9.605}, "sites": [["V", "2m", 0, 0.2534, 0], ["V", "2n", 0, 0.2405, 0.5], ["V", "2s", 0.5, 0, 0.1181], ["V", "2s", 0.5, 0, 0.3696], ["V", "4x", 0.2518, 0.5, 0.2461], ["Cu", "1f", 0.5, 0.5, 0], ["Al", "1h", 0.5, 0.5, 0.5], ["Al", "2q", 0, 0, 0.2492]]}}, "notes_on_the_results": {"notes": ["The relaxed crystal is itself among the listed phases, one from Alexandria.", "In its magnetic order, a distortion shifts atoms by up to 0.03 Å, which is averaged out in the structure that is given."]}, "run_times": {"relaxation_and_ground_state": ["The learned potential PET-OMat, first guess at the structure, which DFT may not use (16 atoms): 10 s on 4 vCPUs (AMD EPYC).", "r²SCAN single point (16 atoms, 48 k-points, spin-polarised): 8 s on 16 vCPUs (AMD EPYC).", "r²SCAN single point (16 atoms, 448 k-points, spin-polarised): 4 s on one H100 GPU.", "r²SCAN relaxation (16 atoms, 180 k-points, spin-polarised, 6 steps): 6 s on one H100 GPU.", "r²SCAN single point, 2 runs (16 atoms): 12 s (196 k-points, light settings) and 19 s (48 k-points, spin-polarised) on 4 vCPUs (AMD EPYC).", "r²SCAN single point, 56 runs (spin-polarised): from 9 s (16 atoms, 196 k-points, light settings) to 3.3 min (32 atoms, 224 k-points) on 16 vCPUs (AMD EPYC), summing to 52 min.", "r²SCAN single point, 2 runs (spin-polarised, light settings): 2.6 min (32 atoms, 96 k-points) and 3.1 min (16 atoms, 196 k-points) on 16 vCPUs (AMD EPYC).", "r²SCAN relaxation, 4 runs (spin-polarised): from 38 s (16 atoms, 180 k-points, 6 steps) to 4.7 min (32 atoms, 120 k-points, 10 steps) on 16 vCPUs (AMD EPYC), summing to 10 min.", "r²SCAN single point with band energies (32 atoms, 224 k-points, bands at 120 k-points, spin-polarised): 3.5 min on 16 vCPUs (AMD EPYC).", "Together these used 19 vCPU-hours and 9 s of an H100."]}}